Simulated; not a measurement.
{"formula": "KNa2FeO3", "space_group": "Pnma", "property": "refractive index and optical absorption", "method": {"name": "r²SCAN+U by independent particles, moved to HSE06's gap, without excitons, local fields, phonons or spin–orbit coupling", "program": "dft", "known_error": "We have no test on magnets, and in our tests on 54 other crystals with direct gaps over 1.2 eV, it missed the refractive index measured below the gap by 3% on average."}, "notes": ["In a magnet one shift for all transitions is crude, and those within an ion's own shell, which colour many such crystals, are missing.", "The onsets share the error of HSE06's gap. In our tests on 44 magnetic insulators of 3d metals, HSE06 missed the measured gap, mostly an edge of absorption, by 0.7 eV on average, and was usually too wide.", "The remaining notes are on the crystal's structure and ground state.", "In our tests on oxides, the gap in r²SCAN with a U missed measured ones by 0.5 eV on average, and was about as often too wide as too narrow.", "r²SCAN+U can choose the wrong magnetic order, or give one to a crystal that really has none."], "values": {"refractive_index_at_long_wavelengths": 1.75, "electronic_permittivity": 3.05, "refractive_index_at_589_nm": 1.8, "refractive_index_at_589_nm_by_polarisation": {"along a": 1.77, "along b": 1.8, "along c": 1.81}, "birefringence_at_long_wavelengths": 0.042, "birefringence_at_589_nm": 0.045, "abbe_number": 21, "onset_of_direct_absorption_at_1_per_μm_eV": 4.24, "onset_above_band_gap_eV": 0.14, "onset_of_direct_absorption_at_10_per_μm_eV": 4.45, "direct_absorption_at_589_nm_per_μm": 0, "efficiency_of_an_ideal_solar_cell_0.5_μm_thick_by_direct_absorption_percent": 0.0}, "structure": {"cell": {"a": 6.525, "b": 6.216, "c": 10.149}, "sites": [["K", "4c", 0.1616, 0.25, 0.4649], ["Na", "8d", 0.0104, 0.0088, 0.7691], ["Fe", "4c", 0.1691, 0.25, 0.0106], ["O", "4a", 0, 0, 0], ["O", "4c", 0.282, 0.25, 0.1785], ["O", "4c", 0.3361, 0.25, 0.8624]], "relaxed_in": "r²SCAN+U (U = 2.5 eV on Fe)", "starting_structure": "a measured one from the Crystallography Open Database"}, "ground_state": {"method": "r²SCAN+U", "program": "dft", "energy_above_hull_meV_per_atom": 0, "magnetic_order": "antiferromagnetic"}, "notes_on_the_results": {"notes": ["Every transition is moved up by 0.96 eV, which makes the least direct gap 4.19 eV, as in HSE06. The band gap in HSE06 is 4.11 eV, and without phonons nothing is absorbed between the two.", "The transition across r²SCAN+U's least direct gap, at Γ, is weak: its Kane energy 2|p|²/m is 0.58 eV, as a mean over polarisations (1.7 along a, 0.00 along b and 0.00 along c). The first transition at that point whose mean Kane energy is 1 eV or more lies 0.57 eV higher.", "Some polarisation reaches 1 per μm at 4.20 eV, and at 4.35 eV all of them do, a spread of 0.15 eV. By axis, it is first reached at 4.20 eV along a, 4.35 eV along b and 4.25 eV along c.", "Up to 11 eV, the mean ε₂, smoothed, has peaks of 4.6 at 5.4 eV, 2.3 at 6.9 eV and 2.2 at 9.1 eV."]}, "run_times": {"this_property": ["HSE06 single point with band energies (28 atoms, 18 k-points, bands at 8 k-points, spin-polarised): 2.2 min on 16 vCPUs (AMD EPYC).", "r²SCAN+U single point with independent-particle optics, 2 runs (28 atoms, 90 k-points, spin-polarised): 84 s (1 k-point for the optics, 65 empty bands) and 18 min (107 empty bands) on 16 vCPUs (AMD EPYC).", "Together these used 5.7 vCPU-hours."]}}